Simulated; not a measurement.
{"formula": "SrPuO2Br", "space_group": "P2_1/m", "property": "orbital make-up of the electronic states", "method": {"name": "r²SCAN+U (U = 1 eV on Pu), with Löwdin's projections of the states", "program": "dft", "known_error": "We haven't tested it with a U on an f shell, and without a U another choice of orbitals often changes a share by 10 to 60% of itself, and typically moves a centre by 0.1 eV, or by 0.3 for an early metal's d and 0.7 for a metal's p."}, "notes": ["The DFT code projects the states on free atoms' orbitals, made orthogonal by Löwdin's method, and our own script averages over energy, so counts and shares are approximate.", "A shell's centre is the mean energy of the middle 80% of its filled states, over all its element's atoms, and its marks are the means around their 10% and 90% points. Its count includes its share of the bonds, so a formally empty shell has one too.", "What a shell has below the lowest energy that is counted, as in the 2s bands of N, O and F, is left out, so its count can be short.", "Energies are from the valence-band top, and states are counted down to −12 eV. A shell may have gaps between its marks, so its centre is a mean and needn't be a level. Weight in a distant band can pull a mark far out, and the centre too.", "The U lowers the filled states of the shell that it acts on and raises the empty ones, so these figures depend on its size.", "In reality the 5f states of Pu are much changed by spin–orbit coupling and by correlation, which are left out, so their figures are only a rough guide.", "The shares of the highest filled and the lowest empty state are means over any states that are degenerate with them. Those within 0.3 eV can differ, since a flatter band nearby can outweigh that state.", "The rest of the states lies in shells that aren't named, such as most elements' outer s, or in no orbital, as between the atoms. At the lowest empty state it is so large that the named shells are a poor description. Most metals' empty p shells aren't projected on, so their neighbours' counts and shares take in part of that weight.", "The empty d shell of Sr is projected on for the shares, and not for the counts.", "The d shells of Sr and Pu are wide enough to take in part of the neighbours' states, so their weight in the filled states can be too high.", "These states are calculated without spin–orbit coupling, which would split Br 4p.", "The remaining notes are on the crystal's structure and ground state.", "With spin–orbit coupling a gap in r²SCAN+U is usually too narrow, so it needn't be nearer the real one than the gap without.", "r²SCAN+U can choose the wrong magnetic order, or give one to a crystal that really has none."], "caution": "The crystal's structure or ground state is in some doubt; see the notes after the results.", "structure": {"cell": {"a": 6.99, "b": 4.299, "c": 8.042, "beta": 107.41}, "sites": [["Sr", "2e", 0.1663, 0.25, 0.4208], ["Pu", "2e", 0.1613, 0.25, 0.9161], ["O", "2e", 0.9635, 0.25, 0.0979], ["O", "2e", 0.9936, 0.25, 0.643], ["Br", "2e", 0.5399, 0.25, 0.2574]], "relaxed_in": "r²SCAN+U (U = 1 eV on Pu)", "starting_structure": "a calculated one from the Alexandria database"}, "values": {"filled_shells": {"Pu 6d": {"electrons_per_atom": 1.3, "centre_eV": -4.23, "lower_mark_eV": -5.1, "upper_mark_eV": -2.3}, "Pu 5f": {"electrons_per_atom": 5.2, "centre_eV": -0.75, "lower_mark_eV": -3.0, "upper_mark_eV": -0.1}, "O 2p": {"electrons_per_atom": 4.9, "centre_eV": -3.54, "lower_mark_eV": -4.7, "upper_mark_eV": -2.7}, "Br 4p": {"electrons_per_atom": 5.5, "centre_eV": -4.5, "lower_mark_eV": -5.1, "upper_mark_eV": -3.6}}, "shares_within_0.3_eV_of_the_valence_band_top_percent": {"Pu 5f": 91, "O 2p": 6, "Pu 6d": 1, "the rest": 1}, "shares_within_0.3_eV_of_the_conduction_band_bottom_percent": {"Pu 5f": 81, "Pu 6d": 4, "O 2p": 3, "Sr 4d": 1, "the rest": 10}, "shares_of_the_highest_filled_state_percent": {"Pu 5f": 86, "O 2p": 10, "Pu 6d": 1, "the rest": 1}, "shares_of_the_lowest_empty_state_percent": {"Pu 6d": 10, "Sr 4d": 4, "Pu 5f": 3, "O 2p": 1, "the rest": 83}}, "ground_state": {"method": "r²SCAN+U", "program": "dft", "energy_above_hull_meV_per_atom": 46, "magnetic_order": "antiferromagnetic"}, "notes_on_the_results": {"notes": ["The remaining notes are on the crystal's structure and ground state.", "The ground state's moments on plutonium are the spins alone, without the orbital moments that spin–orbit coupling brings. The real moments on plutonium, and their order, may be quite different, or they may vanish.", "An order of the f orbitals shifts atoms by up to 0.05 Å, which is averaged out in the structure that is given.", "The electrons with a U may settle in several states, and this is the lowest that a search found in this cell."]}, "run_times": {"this_property": ["r²SCAN+U single point with density of states, 2 runs (20 atoms, 54 k-points, 455-point k-mesh for the density of states, spin-polarised): 2.8 to 10 min each on 16 vCPUs (Intel Xeon).", "Of these, the runs added for the analysis of the shells (methods run: r²SCAN+U) used 2.7 vCPU-hours.", "Of these, the runs added for the analysis of the band edges (methods run: r²SCAN+U) used 45 vCPU-minutes.", "A calculation may also rest on runs that weren't added for it."]}}